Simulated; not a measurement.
{"formula": "YAsS4", "space_group": "P-1", "property": "spin–orbit splittings at the band edges", "method": {"name": "r²SCAN with spin–orbit coupling", "program": "dft", "known_error": "In our tests on 11 semiconductors with no atom heavier than tellurium, r²SCAN's split-off energies were typically 5% under the measured ones (in Carrier and Wei, arXiv:cond-mat/0403409), while its gaps are usually too narrow, and its spin splittings have had only one test against measurement (Sakano et al., arXiv:1205.3005)."}, "notes": ["The bands, and so the gap, were made self-consistent with spin–orbit coupling, with no atom moved.", "The crystal has an inversion, which with time reversal keeps every level twofold, so no band's spins are split.", "Coordinates of k are in the reciprocal axes of the conventional cell.", "The remaining notes are on the crystal's structure and ground state.", "The gap in r²SCAN+rVV10 is typically 20 to 30% too narrow, by our tests."], "values": {"r²SCAN_gap_without_the_coupling_eV": 1.7, "r²SCAN_gap_with_the_coupling_eV": 1.7, "valence_top_at": "near k = (−0.35, 0.04, 0.12)", "conduction_bottom_at": "near k = (0.06, 0.02, 0.23)", "valence_spin_splitting_meV": 0, "valence_spin_splitting_coefficient_α_eV_Å": 0, "conduction_spin_splitting_meV": 0, "conduction_spin_splitting_coefficient_α_eV_Å": 0}, "structure": {"cell": {"a": 6.577, "b": 6.656, "c": 6.823, "alpha": 85.2, "beta": 87.94, "gamma": 81.31}, "sites": [["Y", "2i", 0.2066, 0.2015, 0.0695], ["As", "2i", 0.3087, 0.7633, 0.7933], ["S", "2i", 0.079, 0.0348, 0.7386], ["S", "2i", 0.115, 0.5279, 0.7682], ["S", "2i", 0.3991, 0.7744, 0.0984], ["S", "2i", 0.4215, 0.2607, 0.3897]], "relaxed_in": "r²SCAN+rVV10", "starting_structure": "a calculated one from the Alexandria database"}, "ground_state": {"method": "r²SCAN+rVV10", "program": "dft", "energy_above_hull_meV_per_atom": 67, "magnetic_order": "none"}, "notes_on_the_results": {"notes": ["Without the coupling, neither edge is a threefold level that lies clear of the other bands, so no split-off energy is given."]}, "run_times": {"this_property": ["r²SCAN single point (12 atoms, 36 k-points): 11 s on 4 vCPUs (AMD EPYC).", "r²SCAN single point (12 atoms, 144 k-points): 8 s on 16 vCPUs (AMD EPYC).", "r²SCAN single point with band energies (12 atoms, 36 k-points, bands at 147 k-points): 10 s on 16 vCPUs (AMD EPYC).", "r²SCAN single point with band energies, 2 runs (12 atoms, 36 k-points): 11 s (bands at 31 k-points) and 12 s (bands at 30 k-points) on 4 vCPUs (AMD EPYC).", "r²SCAN+SOC single point with band energies (12 atoms, 36 k-points, with a search for the band edges over many further k-points): 15 s on 16 vCPUs (AMD EPYC).", "Together these used 11 vCPU-minutes."]}}